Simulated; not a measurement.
{"formula": "ScVRu2", "space_group": "P4/mmm", "property": "plasma frequency and Fermi velocity", "method": {"name": "r²SCAN", "program": "The DFT code and BoltzTraP2 26.3.1", "known_error": "In our tests on 28 metals, its plasma frequencies missed the measured ones by 13% in the median and were mostly too high, most of all in the magnets Fe and FeSn, at 1.7 and 2.6 times the measured."}, "notes": ["BoltzTraP2 interpolated the bands from 2024 irreducible k-points. The sums over the Fermi surface are at 300 K, without spin–orbit coupling. The plasma frequency is Drude's, unscreened. All electrons are taken to have one mean free path λ, which isn't calculated. Correlations that make electrons heavier are left out."], "caution": "The crystal's structure or ground state is in some doubt; see the notes after the results.", "structure": {"cell": {"a": 3.063, "c": 6.294}, "sites": [["Sc", "1a", 0, 0, 0], ["V", "1b", 0, 0, 0.5], ["Ru", "2h", 0.5, 0.5, 0.2723]], "relaxed_in": "r²SCAN", "starting_structure": "a calculated one from the Open Quantum Materials Database"}, "values": {"plasma_frequency_eV": 3.7, "rms_fermi_velocity_1e5_m_per_s": 5.3, "resistivity_times_mean_free_path_1e-16_ohm_m2": 20.7, "lowest_plasma_frequency_eV": 3.29, "highest_plasma_frequency_eV": 3.89, "resistivity_times_mean_free_path_along_best_axis_1e-16_ohm_m2": 19.5, "resistivity_times_mean_free_path_along_worst_axis_1e-16_ohm_m2": 23.7}, "ground_state": {"method": "r²SCAN", "program": "dft", "energy_above_hull_meV_per_atom": 0, "magnetic_order": "none"}, "notes_on_the_results": {"notes": ["The plasma frequency is 3.89 eV in the ab plane and 3.29 along c, with a root mean square of 3.70. On their own k-mesh, these sums have 0.28 states per eV and atom at the Fermi level.", "The resistivity times λ is 19.5 × 10⁻¹⁶ Ω m² in the ab plane and 23.7 along c, with a harmonic mean of 20.7.", "The remaining notes are on the crystal's structure and ground state.", "Learned potentials relaxed some other structures of this formula and put them higher, and DFT didn't calculate them, so one may still be lower."]}, "run_times": {"this_property": ["r²SCAN single point with band energies, 6 runs (4 atoms, 810 k-points): from 8 s (bands at 126 k-points) to 14 s (bands at 752 k-points) on 4 vCPUs (AMD EPYC), summing to 64 s.", "r²SCAN single point with band energies (4 atoms, 810 k-points, bands at 2,024 k-points): 10 s on 16 vCPUs (AMD EPYC).", "BoltzTraP2, band interpolation and Boltzmann transport, 4 runs (4 atoms, 5 bands): from 9 s (126 irreducible k-points) to 42 s (2,024 irreducible k-points) on 4 vCPUs (AMD EPYC), summing to 73 s.", "Together these used 12 vCPU-minutes."]}}